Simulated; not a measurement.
{"formula": "Ni3PdSi4", "space_group": "P2_1/m", "property": "dilute substitutional solute", "of": {"solute": "B", "on_the_site_of": "Si"}, "method": {"name": "r²SCAN supercell, relaxed in a fixed cell and corrected for its strain", "program": "dft", "known_error": "In pure non-magnetic metals, plain r²SCAN missed 22 measured heats of solution by 0.13 eV on average and up to 0.5, 32 changes of volume by 0.6 Å³ and up to 3.8, with transition metals' the worst, and 18 bindings with a vacancy by 0.07 eV and up to 0.2, and all three heats at saturation were 0.3 to 0.7 eV too high; no compound was checked."}, "notes": ["No site between the atoms was calculated, and B usually prefers one in a metal. Each relaxation kept its starting symmetry, so a lower form with less would have been missed. Zero-point motion and the entropy of vibrations are left out.", "An element's sites are numbered in the order in which the structure lists them."], "structure": {"cell": {"a": 5.247, "b": 3.362, "c": 11.474, "beta": 90.28}, "sites": [["Ni", "2e", 0.0026, 0.25, 0.3509], ["Ni", "2e", 0.5063, 0.25, 0.4103], ["Ni", "2e", 0.5079, 0.25, 0.9006], ["Pd", "2e", 0.0063, 0.25, 0.8412], ["Si", "2e", 0.1786, 0.25, 0.5395], ["Si", "2e", 0.2023, 0.25, 0.0392], ["Si", "2e", 0.6615, 0.25, 0.2203], ["Si", "2e", 0.6766, 0.25, 0.6979]], "relaxed_in": "r²SCAN", "starting_structure": "an ordered model of a disordered alloy, made by putting other elements into a structure from the Materials Project or the Crystallography Open Database and relaxing it with the learned potential PET-OMat"}, "values": {"replaces": "Si", "site": ["Si", "2e", 0.2023, 0.25, 0.0392], "heat_of_solution_from_its_element_eV": 1.22, "chemical_potential_of_the_replaced_atom_for_that_heat_from_its_element_eV": -0.1, "heat_of_solution_at_saturation_eV": 1.24, "change_of_volume_Å3_per_solute_atom": -6.9}, "ground_state": {"method": "r²SCAN", "program": "dft", "energy_above_hull_meV_per_atom": 32, "magnetic_order": "none"}, "notes_on_the_results": {"notes": ["One atom of B took the place of one of Si in a supercell of 96 atoms that repeats every 10.5 Å, and the atoms were relaxed in the fixed cell. Each of four unlike sites was calculated.", "Its heat of solution on Si2 is 1.22 eV, counted from α-rhombohedral B (space group R-3m). That is for the growth of the host that favours the solute most, with a chemical potential, counted from the element at 0 K, of −0.10 eV for Si, in equilibrium with solid NiSi from the Materials Project and solid NiPdSi (structure by analogy). It would be 1.29 eV on Si3, 1.32 eV on Si4 and 1.38 eV on Si1. At saturation the heat on Si2 is 1.24 eV, with chemical potentials, counted from the elements at 0 K, of −0.02 eV for B and −0.10 eV for Si, in equilibrium with solid NiSi from the Materials Project, solid NiPdSi (structure by analogy) and solid SiB₃ from the Materials Project. That heat depends on how stable solid NiPdSi really is, for which only a predicted structure was used. The higher that is, the less dissolves there. The other elements' sites weren't calculated, and may be cheaper. The host lies 32 meV per atom above its competing phases, which set the chemical potentials. Its own atoms' are on average that much higher, and one element's may be several times that, which would shift the heats.", "Relaxing moves the nearest atoms: 3 Ni by 0.13 Å inwards on average; 3 Pd by 0.04 to 0.17 Å inwards. By the cell's stress and the host's bulk modulus, each atom of B would shrink the crystal by 6.9 Å³, or 54% of a mean atom's volume. For the fixed cell's strain, 0.01 eV has been taken off its energy there. No moment was put on the solute."]}, "run_times": {"this_property": ["Choice of a supercell: 3 s on 16 vCPUs (AMD EPYC).", "r²SCAN single point, 11 runs: from 19 s (16 atoms, 720 k-points) to 7.1 min (96 atoms, 120 k-points) on 16 vCPUs (AMD EPYC), summing to 42 min.", "r²SCAN relaxation in a fixed cell, 8 runs (96 atoms, 3×3×3 k-mesh): from 2.1 min (4 steps) to 3.8 min (7 steps) on 16 vCPUs (AMD EPYC), summing to 23 min.", "Together these used 17 vCPU-hours.", "Its runs, timed or not, include those on the perfect crystal, but not any shared ones behind its elements' energies and its competing phases."]}}